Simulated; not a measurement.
{"formula": "FePd4PtP", "space_group": "P4/mmm", "property": "magnetocrystalline anisotropy and orbital moments", "method": {"name": "r²SCAN with spin–orbit coupling, in the projected form, by second variation, summed by tetrahedra", "program": "dft", "known_error": "On 20 ferromagnetic metals in our tests, given their measured structures and orders, it had the measured easy direction for 16 and the anisotropy constant within a factor of two for 10, but another order can reverse its sign. r²SCAN has no unique form for spins that can tilt. On 60 random magnets with small cells, in the DFT code but with smearing, older PAW data and coarser k-meshes, the spin–orbit part in its multicollinear form, which we trust less, differed from the projected form's by a median of 21%, and had the other sign for 6. In the projected form, second variation came within 10% of self-consistent runs for 56 of the 58 of those that had both."}, "notes": ["With so heavy an element, second variation can be a third off a self-consistent result.", "The anisotropy is for 0 K, and includes the dipolar energy. We haven't tested the orbital moments against measurements.", "The remaining notes are on the crystal's structure and ground state.", "r²SCAN puts the magnetic metals Cr, Fe and Co too low in energy beside many of their compounds, so one that has been made can seem unstable, most of all where that element is among its competing phases.", "A non-collinear magnetic order, of which none was calculated, may be lower.", "r²SCAN can give a metal moments that are too large, or that the real one lacks, and can choose the wrong order."], "structure": {"cell": {"a": 3.875, "c": 6.862}, "sites": [["Fe", "1a", 0, 0, 0], ["Pd", "4i", 0, 0.5, 0.2913], ["Pt", "1c", 0.5, 0.5, 0], ["P", "1d", 0.5, 0.5, 0.5]], "relaxed_in": "r²SCAN", "starting_structure": "a calculated one from the Open Quantum Materials Database"}, "values": {"anisotropy_constant_MJ_per_m3": -0.48, "anisotropy_energy_meV_per_magnetic_atom": -0.31, "easy_plane_at_right_angles_to": "c", "direction_is_clear_of_the_k_point_error": true, "orbital_moments_μB": {"spins along c": {"Fe": 0.067, "Pd": 0.01, "Pt": 0.079}, "spins along a": {"Fe": 0.065, "Pd": 0.007, "Pt": 0.071}}}, "ground_state": {"method": "r²SCAN", "program": "dft", "energy_above_hull_meV_per_atom": 2, "magnetic_order": "antiferromagnetic"}, "notes_on_the_results": {"notes": ["In the calculated order, spins are parallel out to 5.48 Å, and opposed in all of the Fe–Fe pairs at 6.86 Å and in none at 7.75 Å. The real crystal's pattern can be another.", "Spin–orbit coupling is added to the collinear state by second variation. In r²SCAN the spin moments within atomic spheres are Fe ±3.62, Pd ±0.13, Pt ±0.25 μB.", "The spins lie in the plane at right angles to c. Along c they cost 0.312 meV per magnetic atom more, so K = −0.48 MJ/m³, to within about 0.04 from the k-points and how they are summed.", "In meV per magnetic atom, the energy along a less that along c is made of −0.227 from spin–orbit coupling in second variation with smearing, +0.020 from removing the smearing and −0.104 from the dipolar fields between the atoms (without a sample's shape). Half the change in each element's spin–orbit energy is Fe +0.336, Pd −0.003, Pt −0.601, P −0.001. That splits what two elements cause together equally between them, and would add up to the first part if second order were exact.", "Orbital moments are means over a site's atoms, projected on orthogonalised (Löwdin) atomic orbitals, in second variation, and positive where parallel to the atom's spin.", "The dipolar part is summed over the spin density of the run without spin–orbit coupling. It leaves out each atom's field on itself, taking an atom to be all the points that lie nearest to it.", "In its projected form, r²SCAN sees the spin density only along the direction that is being tested, so a tilt of the spins away from that direction has no exchange field.", "The finest k-mesh has 5,400 points. The directions' energies are summed on it by tetrahedra, which have no smearing but converge more slowly with the k-mesh. The density, the spin and orbital moments and the elements' shares have a Gaussian smearing of 0.1 eV. The PAW data and the cutoff, of 627 eV, are the defaults of the DFT code."]}, "run_times": {"this_property": ["r²SCAN single point (14 atoms, 200 k-points, spin-polarised): 67 s on 4 vCPUs (Intel Xeon).", "NumPy and SciPy, dipolar sum over the spin density: 16 s on 4 vCPUs (Intel Xeon).", "r²SCAN single point with force-theorem magnetic anisotropy, continued from the converged state, 2 runs (14 atoms, 200 k-points, spin-polarised): 16 min (1,600-point k-mesh for the non-self-consistent bands) and 28 min (5,400-point k-mesh for the non-self-consistent bands) on 4 vCPUs (Intel Xeon).", "Together these used 3.0 vCPU-hours."]}}